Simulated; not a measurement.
{"formula": "Eu2Tc2O7", "space_group": "Fd-3m", "property": "Mössbauer parameters", "of": {"nucleus": "151Eu"}, "method": {"name": "r²SCAN", "program": "dft", "known_error": "In our tests its isomer shifts missed 26 measured ones by 1.3 mm/s on average, of a range of 14."}, "notes": ["The parameters are for atoms at rest. Velocities are for the γ ray of 21.54 keV. The coupling is eQVzz, for the ground level's tabulated quadrupole moment Q of +903 mb (Stone, IAEA, INDC(NDS)-0833, 2021).", "The isomer shift is against EuF₃, from the density at the nucleus by a straight line that is fitted to the measured shifts of 26 sites. It spreads the shifts of Eu(II) about half as widely again as they are measured. For Eu(III) it has held only in oxides and a fluoride. Beside Cl and Br, r²SCAN left that ion partly divalent, and its shift 4 mm/s too low. We haven't compared this nucleus's calculated couplings with measured ones.", "Spin–orbit coupling is left out, which can move the gradients at and beside Eu. In our tests it moved some heavy elements' by next to nothing, and Bi's in Bi₂Se₃ by over half.", "The gradients are those of the magnetic state, whose order, uneven filling of the orbitals or slight distortion can give a site a gradient or an asymmetry that the structure's symmetry forbids.", "In a metal, Eu that is really trivalent or of intermediate valence can come out too nearly divalent, with a shift that is several mm/s too low.", "A range runs over a site's atoms, which the magnetic state makes differ.", "The remaining notes are on the crystal's structure and ground state.", "r²SCAN can make the volume of a compound of divalent Eu 5% too small. It also binds trivalent Eu too weakly, by about 0.6 eV for each Eu atom beyond its usual error, in our test against measurement.", "r²SCAN can give a metal moments that are too large, or that the real one lacks, and can choose the wrong order."], "caution": "The crystal's structure or ground state is in some doubt; see the notes after the results.", "values": {"sites": {"Eu": {"isomer_shift_mm_per_s": {"from": -2.9, "to": -2.2}, "quadrupole_coupling_mm_per_s": null}}}, "structure": {"origin_choice": 2, "cell": {"a": 10.36}, "sites": [["Eu", "16c", 0, 0, 0], ["Tc", "16d", 0.5, 0.5, 0.5], ["O", "8a", 0.125, 0.125, 0.125], ["O", "48f", 0.4226, 0.125, 0.125]], "relaxed_in": "r²SCAN", "starting_structure": "a guess, made by putting other elements into another crystal's structure, and relaxing or resizing it with learned potentials"}, "ground_state": {"method": "r²SCAN", "program": "dft", "energy_above_hull_meV_per_atom": 0, "magnetic_order": "ferrimagnetic", "kind_of_order_is_decided_in_this_method": false}, "notes_on_the_results": {"notes": ["At Eu the calculation gives a quadrupole coupling eQVzz of −27.67 to −25.58 mm/s, from Vzz = −22.0 to −20.4 along ⟨111⟩ (towards a neighbouring O) and η = 0.00 to 0.02, with Vzz in 10²¹ V/m².", "No quadrupole coupling is given as a value, since the f shell isn't half full, and this calculation can't be relied on for which of its orbitals are filled.", "No hyperfine field is given, since in our tests at Eu and Gd its contact part was 3 to 8 times the whole measured field.", "The remaining notes are on the crystal's structure and ground state.", "Its Eu has a moment of about 6 μB, which marks it as trivalent, or nearly so. The real trivalent ion has no moment in its ground state, since its orbital moment, which is left out here, cancels its spin. r²SCAN also puts its one empty majority-spin 4f level at or just above the Fermi level, which closes any real gap or makes it far too narrow.", "The magnetic order is undecided, since the lowest states are too close to rank with confidence.", "In its magnetic order, a distortion strains the crystal by up to 0.4% and shifts atoms by up to 0.01 Å, which is averaged out in the structure that is given.", "r²SCAN puts europium's filled 4f states too high, which often closes a gap, and then makes its magnetic order unreliable. In that functional the crystal's electrons nearly fill whole bands, so the real one may well be a semiconductor."]}, "run_times": {"this_property": ["r²SCAN single point with electric field gradients, 2 runs (22 atoms, spin-polarised): 80 s (7×7×7 k-mesh) and 4.0 min (9×9×9 k-mesh) on 16 vCPUs (Intel Xeon)."]}}